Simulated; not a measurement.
{"formula": "TaVMn2Fe2Ge2", "space_group": "P-4m2", "property": "magnetic moments under pressure", "method": {"name": "r²SCAN, from cells of slightly less and more volume with the shape and atoms relaxed, at 0 K", "program": "dft", "known_error": "In our tests of r²SCAN on three strongly magnetic metals, the net moment's fall with pressure was within 12% of the measured one in two of them, but three times too small in YFe₂, and in 29 crystals whose d ln m/d ln V was 1 or more, another meta-GGA found no magnetic order in half, and typically differed by a factor of two in the rest."}, "notes": ["r²SCAN can give V, Cr or Mn moments that are too large, or that the real metal lacks, and may then make it far too soft. In one test, on ten metals in which a third or more of the atoms were of those elements and had at least 1 μB, three bulk moduli were 24 to 43% below the measured ones, and the rest within 18%.", "The values leave out spin–orbit coupling.", "The remaining notes are on the crystal's structure and ground state.", "r²SCAN puts the magnetic metals Cr, Fe and Co too low in energy beside many of their compounds, so one that has been made can seem unstable, most of all where that element is among its competing phases.", "r²SCAN can give a metal moments that are too large, or that the real one lacks, and can choose the wrong order."], "caution": "The crystal's structure or ground state is in some doubt; see the notes after the results.", "values": {"log_moment_slope_with_log_volume": 1.5, "hydrostatic_bulk_modulus_GPa": 117}, "structure": {"cell": {"a": 3.78, "c": 7.684}, "sites": [["Ta", "1a", 0, 0, 0], ["V", "1c", 0.5, 0.5, 0.5], ["Mn", "2g", 0, 0.5, 0.2602], ["Fe", "2g", 0, 0.5, 0.7416], ["Ge", "1b", 0.5, 0.5, 0], ["Ge", "1d", 0, 0, 0.5]], "relaxed_in": "r²SCAN", "starting_structure": "a calculated one from the Open Quantum Materials Database"}, "ground_state": {"method": "r²SCAN", "program": "dft", "energy_above_hull_meV_per_atom": 141, "magnetic_order": "ferrimagnetic", "kind_of_order_is_decided_in_this_method": false}, "notes_on_the_results": {"notes": ["With 2% less and more volume (steps of 0.02 in ln V), and the shape and atoms relaxed, in the same magnetic order, the pressure changes by +2.60 and −2.06 GPa, which is a bulk modulus of 117 GPa. Each 1% of volume changes a by 0.31% and c by 0.37%.", "The integral of the spin density's size, which is 1.84 μB per atom, changes by −2.85% when squeezed and by +3.14% when stretched, so d ln m/d ln V is 1.50. The net moment changes by −0.188 and +0.300 μB per formula unit.", "The remaining notes are on the crystal's structure and ground state.", "The crystal's relaxation moved far from the starting structure.", "The magnetic order is undecided, since the lowest states are too close to rank with confidence."]}, "run_times": {"this_property": ["r²SCAN relaxation in a fixed cell, 7 runs (8 atoms, 810 k-points, spin-polarised): from 18 s (1 step) to 36 s (3 steps) on 16 vCPUs, summing to 2.9 min."]}}